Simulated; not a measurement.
{"formula": "HfZrO4", "space_group": "P2_1", "property": "second-order optical susceptibility", "method": {"name": "r²SCAN perturbation theory to third order, for the electrons at low frequency with the ions held", "program": "The DFT code, with our own scripts for the figures over directions", "known_error": "In our tests on 17 crystals with gaps over 1.5 eV in r²SCAN, a main entry was typically 15% from the one measured with infrared light and at worst 3 times it, in NaNO₂, and small entries were far rougher."}, "notes": ["The response has local fields but no excitons, and keeps r²SCAN's own gap, which is about 4.6 eV on its k-mesh, though a mesh can miss the band edges.", "d is half of χ⁽²⁾, in Voigt's notation with x, y and z along a, b and c. Symmetry, and Kleinman's at low frequency, gives the entries that aren't listed, and all change sign in the inverted crystal.", "A powder's d is Kurtz and Perry's root mean square over orientations, which ignores phase matching. The largest d is a size, without its sign.", "The values leave out spin–orbit coupling.", "The remaining notes are on the crystal's structure and ground state.", "The gap in r²SCAN is typically 20 to 30% too narrow, by our tests."], "values": {"powder_d_pm_per_V": 4.51, "largest_d_with_pump_and_harmonic_polarised_alike_pm_per_V": 8.3, "light_polarised_for_that_d": "along b", "d_pm_per_V": {"d22": -8.3, "d23": 5.03, "d16": 2.91, "d14": 0.34}, "refractive_indices_for_light_polarised": {"at θ = 2° from z and φ = 180° from x": 2.184, "along b": 2.193, "at θ = 88° from z and φ = 0° from x": 2.244}, "miller_ratio_pm_per_V": 0.078}, "structure": {"cell": {"a": 5.051, "b": 5.078, "c": 5.267, "beta": 90.03}, "sites": [["Hf", "2a", 0.2324, 0, 0.032], ["Zr", "2a", 0.2341, 0.5011, 0.4687], ["O", "2a", 0.0367, 0.2498, 0.7327], ["O", "2a", 0.0386, 0.7501, 0.7709], ["O", "2a", 0.428, 0.1387, 0.3662], ["O", "2a", 0.4338, 0.6433, 0.133]], "relaxed_in": "r²SCAN", "starting_structure": "an ordered model of a disordered alloy, made by putting other elements into a structure from the Materials Project or the Crystallography Open Database and relaxing it with the learned potential PET-OMat"}, "ground_state": {"method": "r²SCAN", "program": "dft", "energy_above_hull_meV_per_atom": 19, "magnetic_order": "none"}, "notes_on_the_results": {"notes": ["Miller's ratio is the powder's d over the cube of the mean linear susceptibility. The run bounds its own numerical error at 0.01 pm/V in an entry of d."]}, "run_times": {"this_property": ["r²SCAN DFPT Raman tensors and χ⁽²⁾ with their ground state (12 atoms, 3×3×3 k-mesh, 4×4×4 k-mesh for the density and further k-points of its own for the field's response): 33 s on 16 vCPUs (AMD EPYC)."]}}